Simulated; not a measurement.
{"formula": "NaCrS2", "space_group": "R-3m", "property": "dielectric response", "method": {"name": "r²SCAN finite displacements for the vibrations and the Born charges, by forces and Berry phases, and HSE06 perturbation theory for the electronic permittivity, at 0 K, in its magnetic order", "program": "dft", "known_error": "In our tests of this method on magnetic insulators in which HSE06 gave a value, most of them with a U, the electronic permittivity was typically 5% from the measured one (12 crystals, whose mean errors reached 10%), and the static one typically 7% (15, many measured at room temperature, whose mean errors reached 21%)."}, "notes": ["The indices and the reflectance, at normal incidence, hold well below the gap and above the vibrations, and the polarisability is by Clausius and Mossotti's relation. A single permittivity is a mean over directions, and the single index and the reflectance follow from the mean electronic permittivity. The principal indices are listed lowest first, and the birefringence is their spread.", "Tensors have x along a and y in the plane of a and b, and a Born tensor is that of the atom at its site's listed position, with a row for each direction of the field.", "The listed frequencies are harmonic, at Γ and transverse, with each degenerate set given once. Stability away from Γ wasn't calculated.", "The remaining notes are on the crystal's structure and ground state.", "r²SCAN can choose the wrong magnetic order, or give one to a crystal that really has none."], "caution": "Some of these results are doubtful; see the notes after them.", "values": {"static_permittivity": 10.4, "electronic_permittivity": 6.25, "ionic_permittivity": 4.15, "refractive_index": 2.5, "principal_refractive_indices": [2.108, 2.676, 2.676], "birefringence": 0.568, "reflectance_below_the_gap": 0.184, "electronic_polarisability_Å3_per_formula_unit": 10.9, "static_permittivity_tensor": [[11.8, 0, 0], [0, 11.8, 0], [0, 0, 7.56]], "electronic_permittivity_tensor": [[7.16, 0, 0], [0, 7.16, 0], [0, 0, 4.44]], "born_charges_e": [{"site": "Na", "mean": 1.29, "tensor": [[1.05, 0, 0], [0, 1.05, 0], [0, 0, 1.78]]}, {"site": "Cr", "mean": 2.36, "tensor": [[3.17, 0, 0], [0, 3.17, 0], [0, 0, 0.75]]}, {"site": "S", "mean": -1.82, "tensor": [[-2.11, 0, 0], [0, -2.11, 0], [0, 0, -1.26]]}], "infrared_active_frequencies_cm-1": [147, 209, 296, 342], "permittivity_that_each_adds": [0.55, 0.88, 2.56, 0.15], "other_optical_frequencies_cm-1": [250, 315], "highest_polar_longitudinal_frequency_cm-1": 369}, "structure": {"cell": {"a": 3.578, "c": 19.336}, "sites": [["Na", "3a", 0, 0, 0], ["Cr", "3b", 0, 0, 0.5], ["S", "6c", 0, 0, 0.2336]], "relaxed_in": "r²SCAN", "starting_structure": "a measured one from the Crystallography Open Database"}, "ground_state": {"method": "r²SCAN", "program": "dft", "energy_above_hull_meV_per_atom": 0, "magnetic_order": "ferromagnetic", "kind_of_order_is_decided_in_this_method": false}, "notes_on_the_results": {"notes": ["Those differ slightly, which adds to the error of any difference between the runs, and can by itself fail a check.", "Perturbation theory here doesn't take r²SCAN with spin, so the electronic permittivity is HSE06's, on the same structure. The field's first k-mesh was too coarse, so HSE06's response is from a finer one.", "Of the 4.15 that the ions add to the mean permittivity, 2.56 comes from the vibration at 296 cm⁻¹ (kinetic energy 50% Cr and 49% S), 0.88 from that at 209 cm⁻¹ (83% Na) and 0.55 from that at 147 cm⁻¹ (82% Na and 13% Cr). The polar vibrations' mean frequency, weighted by what each adds and taken over inverse squares, is 234 cm⁻¹.", "The lowest optical vibration's kinetic energy is 82% Na and 13% Cr, and the highest one's 56% Cr and 44% S.", "The structure's symmetry forbids piezoelectricity.", "For comparison, the crystal was relaxed again and calculated wholly in PBEsol, with a U of 2.8 eV on Cr. Its volume there is 0.6% smaller. Its gap on the k-mesh is then 1.26 eV. That gives a mean electronic permittivity of 7.78 and a static one of 11.7, with the lowest vibration at 140 cm⁻¹. That relaxation, and any run in PBEsol with phonons or Berry phases, count in this record's times, but not in its values.", "The remaining notes are on the crystal's structure and ground state.", "The magnetic order is undecided, since the lowest states are too close to rank with confidence.", "The gap depends on the order: in r²SCAN and on the same k-points, another state, with opposed spins and no net moment, has a gap that is 0.19 eV wider.", "Without a U, the gap in r²SCAN of a compound with moments on an open d shell can be several times too narrow."]}, "run_times": {"this_property": ["r²SCAN finite-difference Γ-point phonons with their ground state (4 atoms, 242 k-points, spin-polarised): 15 s on 16 vCPUs (AMD EPYC).", "r²SCAN single point with Berry-phase polarisation, 5 runs (4 atoms, 8×8×8 k-mesh, spin-polarised): 8 to 19 s each on 4 vCPUs (AMD EPYC), summing to 82 s.", "HSE06 single point (4 atoms, 64 k-points, spin-polarised): 6 s on 16 vCPUs (AMD EPYC).", "HSE06 DFPT permittivity and Born charges with their ground state (4 atoms, 64 k-points, spin-polarised): 3.2 min on 16 vCPUs (AMD EPYC).", "PBEsol+U single point, 3 runs (4 atoms, spin-polarised): from 5 s (196 k-points) to 8 s (578 k-points) on 4 vCPUs, summing to 19 s.", "PBEsol+U single point with band energies, 8 runs (4 atoms, 578 k-points, spin-polarised): from 3 s to 10 s (both of those: bands at 11 k-points) on 4 vCPUs, summing to 55 s.", "PBEsol+U DFPT permittivity and Born charges with their ground state (4 atoms, 64 k-points, spin-polarised): 17 s on 4 vCPUs (AMD EPYC).", "PBEsol+U DFPT permittivity and Born charges with their ground state (4 atoms, 242 k-points, further k-points of its own for the field's response, spin-polarised): 12 s on 4 vCPUs (AMD EPYC).", "HSE06 DFPT permittivity and Born charges with their ground state (4 atoms, 256 k-points, further k-points of its own for the field's response, spin-polarised): 1.9 min on 32 vCPUs (AMD EPYC).", "PBEsol+U relaxation (4 atoms, 196 k-points, spin-polarised, 5 steps): 7 s on 4 vCPUs (AMD EPYC).", "PBEsol+U DFPT Γ-point phonons, permittivity and Born charges with their ground state (4 atoms, 242 k-points, further k-points of its own for the field's response, spin-polarised): 41 s on 4 vCPUs (AMD EPYC).", "Together these used 2.2 vCPU-hours."]}}